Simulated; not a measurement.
{"formula": "MnTeO2", "space_group": "R-3m", "property": "magnetic ordering temperature, exchange couplings and magnons", "method": {"name": "r²SCAN linear response, with a classical Monte Carlo", "program": "The DFT code and UppASD 6.0.2"}, "notes": ["These values belong to the calculated collinear order, which may well not be the real one, and another order would have others.", "The spins are turned slightly, with all the electrons free to relax, and the energy is mapped on E = −Σ J e·e over pairs of unit vectors, so a positive J favours parallel spins.", "The response leaves out the U with which the crystal was relaxed.", "The model leaves out anisotropy, which can hold a collinear order against a small gain.", "The Curie–Weiss temperature is much rougher than an ordering temperature, and can have the wrong sign where couplings compete.", "A coupling's neighbours are the number of such pairs that an atom of its first site has, on average.", "The values leave out spin–orbit coupling.", "The remaining notes are on the crystal's structure and ground state.", "r²SCAN+U can choose the wrong magnetic order, or give one to a crystal that really has none."], "caution": "Some of these results are doubtful; see the notes after them.", "values": {"neel_temperature_K": null, "mean_field_temperature_K": null, "curie_weiss_temperature_K": 4.4, "model_keeps_the_order": false, "magnon_bandwidth_meV": null, "mean_spins_with_what_they_induce_μB": {"Mn": 4.68}, "chief_couplings": [{"pair": "Mn–Mn", "distance_Å": 3.25, "neighbours": 2, "spins": "parallel", "J_meV": 3.38}, {"pair": "Mn–Mn", "distance_Å": 3.25, "neighbours": 4, "spins": "opposed", "J_meV": 0.3}, {"pair": "Mn–Mn", "distance_Å": 5.63, "neighbours": 4, "spins": "opposed", "J_meV": -0.85}, {"pair": "Mn–Mn", "distance_Å": 5.63, "neighbours": 2, "spins": "parallel", "J_meV": -0.13}, {"pair": "Mn–Mn", "distance_Å": 6.5, "neighbours": 4, "spins": "parallel", "J_meV": -1.08}, {"pair": "Mn–Mn", "distance_Å": 6.5, "neighbours": 2, "spins": "parallel", "J_meV": -0.32}, {"pair": "Mn–Mn", "distance_Å": 6.63, "neighbours": 6, "spins": "33% opposed", "J_meV": 2.49}, {"pair": "Mn–Mn", "distance_Å": 7.38, "neighbours": 6, "spins": "opposed", "J_meV": -2.27}, {"pair": "Mn–Mn", "distance_Å": 8.06, "neighbours": 8, "spins": "half opposed", "J_meV": -0.51}, {"pair": "Mn–Mn", "distance_Å": 8.06, "neighbours": 4, "spins": "parallel", "J_meV": -0.07}]}, "structure": {"cell": {"a": 3.25, "c": 19.064}, "sites": [["Mn", "3a", 0, 0, 0], ["Te", "3b", 0, 0, 0.5], ["O", "6c", 0, 0, 0.3904]], "relaxed_in": "r²SCAN+U (U = 1.7 eV on Mn)", "starting_structure": "a calculated one from the Alexandria database"}, "ground_state": {"method": "r²SCAN+U", "program": "dft", "energy_above_hull_meV_per_atom": 190, "magnetic_order": "antiferromagnetic", "kind_of_order_is_decided_in_this_method": false}, "notes_on_the_results": {"notes": ["An oxide or a halide without a gap is often a false metal, whose couplings can be far from the real crystal's.", "In this calculation it is a metal.", "All of one atom's couplings add up to: Mn +23.1 meV. In such a sum each counts as positive where it favours this order. The model fades them out between 12 and 24 Å, and each sum is of the faded ones, though the chief couplings are given whole. Pairs that the crystal's symmetry relates have different couplings in this order, which no Heisenberg model on a rigid lattice would give. One cause may be that the order strains the cell, so that the pairs' lengths differ from those listed by up to 0.04 Å. The couplings are therefore averaged for all but the magnons, and then add up to: Mn +11.9 meV. In the model, parallel spins lie 5.4 meV per spin above this order, with the structure held.", "Cooled in UppASD, the model ends in a spiral or canted state, 2.3 meV per spin below this order. That gain is 28.1% of the cooled state's energy. In that state the Mn–Mn pairs at 6.50 Å that are parallel in this order have a mean cosine of −0.49, and the Mn–Mn pairs at 7.38 Å that are opposed in this order have a mean cosine of −0.09.", "In a classical Monte Carlo (UppASD) the cooled state orders at 38 K, against 63 K in mean field. Since that state isn't the collinear order that was calculated, neither of its temperatures is given as a value. Couplings from small turns may not hold so far from the calculated order, so they suggest only that turning some spins would lower it.", "The response is on a k-mesh of 972 points, with a smearing of 0.1 eV.", "A metal's distant couplings converge slowly. In our test on 142 metals of up to 16 atoms, by the force theorem, a k-mesh 1.5 times as fine, with the couplings faded out by 36 Å, changed the mean-field temperature by a median 1%. It changed those stiffnesses and magnon speeds that we would give as values by a median 3%, and one in ten by over 14%, and it reversed the order's stability against small turns in 9 of the metals.", "The remaining notes are on the crystal's structure and ground state.", "The magnetic order is undecided, since the lowest states are too close to rank with confidence.", "In its magnetic order, a distortion strains the crystal by up to 0.7%, which is averaged out in the structure that is given.", "The crystal comes out as a metal with its U, which suits insulators: a U favours moments, and an order of charges or orbitals that would open a gap can be missed."]}, "run_times": {"this_property": ["r²SCAN single point (8 atoms, 128 k-points, spin-polarised, light settings): 21 s on 4 vCPUs (Intel Xeon).", "r²SCAN single point with exchange couplings (8 atoms, 972 k-points, spin-polarised): 7.0 min on 8 vCPUs (Intel Xeon).", "UppASD, classical Heisenberg Monte Carlo temperature scan with the model's ground state and spin waves (2 spins and 994 couplings per cell, supercells of some thousands of spins): 16 min on 2 vCPUs (AMD EPYC).", "Together these used 90 vCPU-minutes."]}}